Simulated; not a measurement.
{"formula": "TlLaTeSe", "space_group": "R3m", "property": "spin–orbit splittings at the band edges", "method": {"name": "r²SCAN with spin–orbit coupling", "program": "dft", "known_error": "In our tests on 11 semiconductors with no atom heavier than tellurium, r²SCAN's split-off energies were typically 5% under the measured ones (in Carrier and Wei, arXiv:cond-mat/0403409), while its gaps are usually too narrow, and its spin splittings have had only one test against measurement (Sakano et al., arXiv:1205.3005)."}, "notes": ["The bands, and so the gap, were made self-consistent with spin–orbit coupling, with no atom moved.", "Coordinates of k are in the reciprocal axes of the conventional cell.", "The remaining notes are on the crystal's structure and ground state.", "The gap in r²SCAN+rVV10 is typically 20 to 30% too narrow, by our tests."], "structure": {"cell": {"a": 4.511, "c": 23.439}, "sites": [["Tl", "3a", 0, 0, 0], ["La", "3a", 0, 0, 0.4922], ["Te", "3a", 0, 0, 0.2411], ["Se", "3a", 0, 0, 0.7615]], "relaxed_in": "r²SCAN+rVV10", "starting_structure": "a calculated one from the Open Quantum Materials Database"}, "values": {"r²SCAN_gap_without_the_coupling_eV": 1.56, "r²SCAN_gap_with_the_coupling_eV": 1.49, "valence_top_at": "zone-boundary point k = (0, 0, 1.5)", "conduction_bottom_at": "near k = (0, 0.48, 1.08)", "valence_spin_splitting_meV": 0, "valence_spin_splitting_coefficient_α_eV_Å": 0.09, "conduction_spin_splitting_meV": 5, "conduction_spin_splitting_coefficient_α_eV_Å": 0.1}, "ground_state": {"method": "r²SCAN+rVV10", "program": "dft", "energy_above_hull_meV_per_atom": 32, "magnetic_order": "none"}, "notes_on_the_results": {"notes": ["Without the coupling, the valence edge at the zone-boundary point k = (0, 0, 1.5) has three levels within 813 meV. With it, the second pair of levels there lies 664 meV lower than the first, and the third 1.21 eV lower. The closest fit to one threefold level has a split-off energy of 671 meV. That doesn't count as a value, since levels so far apart may be unrelated, and fit by chance.", "Without the coupling, the conduction edge isn't a threefold level that lies clear of the other bands, so it gets no split-off energy.", "Spins at the valence edge: the band's two branches lie within 1 meV of each other. Near the zone-boundary point k = (0, 0, 1.5) they part by 2αk, with a linear coefficient α of 0.09 eV Å across [0 0 1] and next to nothing along it. The spins circle round the point at right angles to k, in Rashba's pattern. Their component along any one axis makes up at most 50% of their squared length, with each direction of k weighted by its splitting squared. Rashba's pattern makes up 100% of the spins' squared length, with the same weights.", "Spins at the conduction edge: the band's two branches lie 4.7 meV apart. The edge lies 0.040 Å⁻¹ from the zone-boundary point k = (0, 0.5, 1), where time reversal makes them meet, and 1.0 meV lower than the band there. Near that point they part by 2αk, with a linear coefficient α of 0.10 eV Å along [1 0 0], 0.06 roughly along [1 2 0], and next to nothing at right angles to both. The spins mix Rashba's pattern with Dresselhaus's. Their component along any one axis makes up at most 73% of their squared length, with each direction of k weighted by its splitting squared. The points that are equivalent to it, or nearly, have other axes, and over them all the share is 41%. Rashba's pattern makes up 42% of the spins' squared length, with the same weights."]}, "run_times": {"this_property": ["r²SCAN single point, 2 runs (4 atoms): 5 s (64 k-points) and 8 s (256 k-points) on 4 vCPUs (AMD EPYC).", "r²SCAN single point with band energies, 4 runs (4 atoms, 64 k-points): from 6 s (bands at 19 k-points) to 8 s (bands at 50 k-points) on 4 vCPUs (AMD EPYC), summing to 27 s.", "r²SCAN+SOC single point with band energies (4 atoms, 64 k-points, with a search for the band edges over many further k-points): 15 s on 16 vCPUs (Intel Xeon).", "Together these used 6.7 vCPU-minutes."]}}